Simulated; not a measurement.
{"formula": "YScCS", "space_group": "R3m", "property": "band gap", "method": {"name": "HSE06, without phonons or spin–orbit coupling, but for the values that name the coupling", "program": "dft", "known_error": "In our tests on 27 semiconductors to which it gave under 1 eV, HSE06 missed the measured gap by 0.2 eV on average."}, "notes": ["The change that spin–orbit coupling makes to the gap is from HSE06 made self-consistent with it.", "Coordinates of k are in the reciprocal axes of the conventional cell."], "caution": "The crystal's structure or ground state is in some doubt; see the notes after the results.", "structure": {"cell": {"a": 3.591, "c": 18.405}, "sites": [["Y", "3a", 0, 0, 0], ["Sc", "3a", 0, 0, 0.4729], ["C", "3a", 0, 0, 0.7399], ["S", "3a", 0, 0, 0.2306]], "relaxed_in": "r²SCAN", "starting_structure": "a calculated one from the Alexandria database"}, "values": {"band_gap_eV": 0.38, "gap_type": "indirect", "valence_top_at": "Γ", "conduction_bottom_at": "zone-boundary point k = (0, 0.5, 1)", "least_direct_gap_eV": 0.97, "least_direct_gap_at": "zone-boundary point k = (0, 0.5, 1)", "band_gap_with_spin_orbit_eV": 0.36, "least_direct_gap_with_spin_orbit_eV": 0.96}, "ground_state": {"method": "r²SCAN", "program": "dft", "energy_above_hull_meV_per_atom": 33, "band_gap_eV": 0.0, "magnetic_order": "none"}, "notes_on_the_results": {"notes": ["The remaining notes are on the crystal's structure and ground state.", "The ground state's bands, in r²SCAN, touch or overlap only slightly, and that functional can close a real gap."]}, "run_times": {"this_property": ["HSE06 single point (4 atoms, 256 k-points): 12 s on 16 vCPUs (AMD EPYC).", "HSE06 single point with band energies (4 atoms, 256 k-points, bands at 5 k-points): 19 s on 16 vCPUs (AMD EPYC).", "r²SCAN+SOC single point with band energies (4 atoms, 400 k-points, with a search for the band edges over many further k-points): 8 s on 16 vCPUs (AMD EPYC).", "HSE06+SOC single point (4 atoms, 256 k-points): 45 s on 16 vCPUs (AMD EPYC).", "HSE06+SOC single point with band energies (4 atoms, 256 k-points, bands at 5 k-points): 1.7 min on 16 vCPUs (AMD EPYC).", "Together these used 50 vCPU-minutes."]}}